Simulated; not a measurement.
{"formula": "YScAu4", "space_group": "P4/mmm", "property": "Mössbauer parameters", "of": {"nucleus": "197Au"}, "method": {"name": "r²SCAN", "program": "dft", "known_error": "Those of linear gold(I) were 11 to 38% too small, and those of square-planar gold(III) up to 1.9 mm/s off, most of all where the measured one is near zero."}, "notes": ["Spin–orbit coupling is left out, which can move the gradients at and beside Au. In our tests it moved some heavy elements' by next to nothing, and Bi's in Bi₂Se₃ by over half.", "The line was fitted to shifts from −1.47 to +2.45 mm/s, so one outside that range may be further off."], "structure": {"cell": {"a": 3.634, "c": 8.902}, "sites": [["Y", "1a", 0, 0, 0], ["Sc", "1d", 0.5, 0.5, 0.5], ["Au", "2g", 0, 0, 0.342], ["Au", "2h", 0.5, 0.5, 0.1737]], "relaxed_in": "r²SCAN", "starting_structure": "a calculated one from the Open Quantum Materials Database"}, "values": {"sites": {"Au1": {"isomer_shift_mm_per_s": null, "quadrupole_splitting_mm_per_s": -1.41, "Vzz_1e21_V_per_m2": -13.3, "asymmetry": 0, "Vzz_axis": "along c (along its bonds to Au and Y)"}, "Au2": {"isomer_shift_mm_per_s": null, "quadrupole_splitting_mm_per_s": -1.29, "Vzz_1e21_V_per_m2": -12.2, "asymmetry": 0, "Vzz_axis": "along c (along its bonds to Au and Sc)"}}}, "ground_state": {"method": "r²SCAN", "program": "dft", "energy_above_hull_meV_per_atom": 16, "magnetic_order": "none"}, "notes_on_the_results": {"notes": ["The parameters are for atoms at rest. Velocities are for the γ ray of 77.3 keV. The splitting has the sign of eQVzz, for the ground level's tabulated quadrupole moment Q of +547 mb (Stone, IAEA, INDC(NDS)-0833, 2021). A site's number counts its element's sites in the structure's order.", "At Au1 the isomer shift comes out as +3.99 mm/s.", "At Au2 the isomer shift comes out as +4.62 mm/s.", "By Löwdin's projections in the DFT code, Au1's d orbitals hold 9.66 electrons, and dxy + dx²−y² − (dxz + dyz)/2 − dz² is +0.02, with z along the axis of Vzz; Au2's d orbitals hold 9.63 electrons, and dxy + dx²−y² − (dxz + dyz)/2 − dz² is +0.02, with z along the axis of Vzz. These counts move charge from anions to cations, so they compare only between sites with like neighbours, and to about 0.03 electron. A positive imbalance makes Vzz more positive, but uneven p orbitals, which aren't counted, often outweigh it.", "The isomer shift is against a source in Pt, from the density at the nucleus by a straight line that is fitted to the measured shifts of 12 sites. It misses those by nearly a fifth of their range, so the shift isn't given as a value."]}, "run_times": {"this_property": ["r²SCAN single point with electric field gradients (6 atoms, 3,380 k-points): 46 s on 4 vCPUs (Intel Xeon).", "r²SCAN single point with electric field gradients on a coarser k-mesh as a check (6 atoms, 1,568 k-points): 19 s on 4 vCPUs (Intel Xeon).", "r²SCAN single point (6 atoms, 726 k-points): 16 s on 4 vCPUs (AMD EPYC).", "Together these used 5.4 vCPU-minutes."]}}